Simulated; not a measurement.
{"formula": "Cd4Al6O12Te", "space_group": "I-43m", "property": "electric field gradients and quadrupole couplings", "method": {"name": "r²SCAN", "program": "dft", "known_error": "In our tests on 74 crystals, 83 quadrupole couplings of various elements lay typically 10% from the measured ones, and within 25% four times in five, though small ones can be far off."}, "notes": ["The gradients are for atoms at rest. Vzz is the tensor's principal value of largest size. A coupling is the size of eQVzz/h, for the isotope's tabulated quadrupole moment Q (Stone, IAEA, INDC(NDS)-0833, 2021).", "Spin–orbit coupling is left out, which can move the gradients at and beside Te. In our tests it moved some heavy elements' by next to nothing, and Bi's in Bi₂Se₃ by over half.", "The remaining notes are on the crystal's structure and ground state.", "The gap in r²SCAN is typically 20 to 30% too narrow, by our tests.", "With spin–orbit coupling a gap in r²SCAN is usually too narrow, so it needn't be nearer the real one than the gap without."], "structure": {"cell": {"a": 8.977}, "sites": [["Cd", "8c", 0.1799, 0.1799, 0.1799], ["Al", "12d", 0.25, 0.5, 0], ["O", "24g", 0.1436, 0.1436, 0.4207], ["Te", "2a", 0, 0, 0]], "relaxed_in": "r²SCAN", "starting_structure": "a calculated one from the Materials Project"}, "values": {"sites": {"Cd": {"Vzz_1e21_V_per_m2": -0.68, "asymmetry": 0.0}, "Al": {"Vzz_1e21_V_per_m2": 0.56, "asymmetry": 0.0, "Vzz_axis": "along ⟨100⟩", "isotope": "27Al", "quadrupole_coupling_size_MHz": 1.98, "highest_NQR_line_MHz": 0.594}, "O": {"Vzz_1e21_V_per_m2": -4.29, "asymmetry": 0.37, "isotope": "17O", "quadrupole_coupling_size_MHz": 2.65, "highest_NQR_line_MHz": 0.776}, "Te": {"Vzz_1e21_V_per_m2": 0.0}}}, "ground_state": {"method": "r²SCAN", "program": "dft", "energy_above_hull_meV_per_atom": 0, "magnetic_order": "none"}, "notes_on_the_results": {"notes": ["Among the atoms of Al, Vzz lies along 3 different directions.", "By Löwdin's projections, Al's p orbital along the axis of Vzz holds 0.39 electrons, and the two across it 0.42 each on average. These counts move charge from anions to cations, so they compare only between sites with like neighbours, and to about 0.03 electron. In our tests an imbalance of under 0.2 electron followed the gradient poorly."]}, "run_times": {"this_property": ["r²SCAN single point with electric field gradients (23 atoms, 5×5×5 k-mesh): 13 s on 4 vCPUs (AMD EPYC).", "r²SCAN single point (23 atoms, 5×5×5 k-mesh): 25 s on 4 vCPUs (AMD EPYC).", "Together these used 2.5 vCPU-minutes."]}}